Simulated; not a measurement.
{"material": "amorphous Si₇₉B₂₁ oxynitride with 40% N", "nominal_atomic_percent": {"B": 8.14, "N": 24.49, "O": 36.74, "Si": 30.63}, "how_its_cells_were_made": "The learned potential PET-MAD-S 1.6 cooled 6 melts of about 98 atoms (starting temperature 3800 to 4400 K) at 110 to 120 K/ps, with its pressure corrected to DFT's, to 45% of their starting temperature, and then to 300 K in a few ps. VASP, in r²SCAN+rVV10 without spin, then relaxed each glass's atoms and volume at 0 K. Springs kept the hot anions from pairing. So fast a quench leaves more disorder than a real glass has, and the composition may really crystallise or unmix.", "caution": "Some of these results are doubtful; see the notes after them.", "cell": "Number 5 of 6. One cell's values scatter about the glass's.", "atoms_in_the_cell": {"B": 8, "N": 24, "O": 36, "Si": 30}, "structure": {"method": "A learned potential's quench, last relaxed in r²SCAN+rVV10 by our DFT code.", "cubic_cell_side_angstrom": 10.78, "positions_angstrom": {"B": [[9.5, 0.45, 5.43], [3.6, 2.75, 3.63], [1.07, 8.7, 6.93], [8.81, 0.74, 7.87], [6.73, 5.23, 4.61], [0.57, 0.55, 4.11], [7.01, 4.96, 2.11], [2.88, 8.14, 8.41]], "N": [[7.46, 3.93, 1.16], [2.44, 6.71, 8.76], [3.61, 4.07, 8.53], [8.87, 2.6, 3.24], [9.06, 7.88, 3.79], [5.2, 8.14, 0.52], [10.74, 5.7, 9.92], [9.92, 0.17, 4.15], [4.82, 1.98, 3.84], [6.81, 4.4, 3.43], [2.37, 1.69, 9.73], [3.86, 8.76, 9.3], [9.37, 0.91, 6.61], [9.02, 1.0, 1.3], [2.52, 8.69, 7.06], [5.14, 1.83, 8.99], [3.91, 0.3, 5.93], [6.87, 6.47, 2.05], [9.49, 6.89, 1.52], [7.8, 4.66, 5.51], [8.98, 10.26, 8.64], [2.79, 9.31, 1.41], [6.66, 1.1, 1.83], [4.43, 3.07, 0.22]], "O": [[2.36, 4.99, 0.33], [3.25, 3.57, 2.58], [0.43, 8.73, 8.14], [0.37, 8.93, 2.26], [0.76, 3.64, 8.51], [6.39, 0.26, 4.49], [0.48, 6.81, 3.96], [6.05, 2.0, 6.47], [9.15, 3.52, 9.95], [2.71, 2.62, 4.67], [7.11, 10.39, 10.48], [5.92, 6.27, 4.78], [0.48, 9.82, 10.5], [7.76, 9.17, 1.88], [6.39, 10.49, 7.89], [1.33, 7.42, 0.38], [6.5, 4.1, 9.31], [4.35, 7.56, 2.91], [0.73, 1.24, 2.9], [0.32, 8.65, 5.78], [4.4, 0.15, 0.16], [9.55, 6.65, 6.22], [7.89, 1.67, 8.34], [6.71, 8.28, 9.02], [4.33, 6.13, 6.8], [8.09, 5.92, 10.23], [5.08, 8.48, 6.06], [9.38, 8.11, 9.92], [1.38, 0.45, 5.16], [7.02, 6.61, 7.02], [2.15, 2.15, 7.08], [9.14, 4.81, 7.85], [4.65, 5.46, 1.37], [2.99, 9.1, 4.39], [4.8, 10.14, 2.72], [5.02, 6.25, 9.23]], "Si": [[3.61, 4.23, 1.13], [9.5, 6.66, 10.61], [2.21, 2.83, 8.56], [3.99, 9.37, 0.16], [10.21, 4.36, 9.01], [10.46, 7.54, 2.74], [10.18, 7.52, 5.05], [8.12, 7.63, 2.36], [8.06, 3.61, 4.23], [3.92, 1.52, 10.23], [3.64, 9.02, 2.91], [1.23, 8.96, 0.88], [7.77, 4.33, 10.29], [5.6, 6.95, 6.24], [2.56, 1.4, 5.75], [8.37, 5.7, 6.76], [10.25, 9.32, 9.28], [9.86, 1.21, 2.77], [1.6, 6.14, 10.2], [6.33, 1.34, 7.96], [5.3, 7.78, 9.64], [7.68, 10.63, 1.16], [5.24, 6.93, 1.71], [3.76, 5.72, 8.28], [5.29, 1.14, 5.33], [7.35, 9.77, 9.0], [5.0, 3.46, 9.42], [7.86, 2.33, 1.75], [3.64, 9.33, 5.89], [5.62, 0.69, 3.06]]}}, "density": {"method": "The volume that VASP's r²SCAN+rVV10 gave after the learned potential's quench.", "known_error": "It was 4% from the measured density (root mean square) in 45 oxide glasses and dense films.", "g_per_cm3": 2.44}, "thermal_conductivity": {"method": "Calculated by the harmonic theory of Allen and Feldman, in r²SCAN+rVV10 without spin, by our plane-wave PAW DFT code. That relaxed the cell's atoms again at its volume, to 0.003 eV/Å, and found its force constants by perturbation theory, at 500 eV and Γ. They were interpolated to 4×4×4 wavevectors, with the long-ranged forces of the Born charges. A mode's diffusivity sums its couplings to the others by the heat flux, and we gave that sum's delta function a Gaussian's standard deviation of 1.8 meV, which is four spacings of the lower half of the modes. The modes have Bose–Einstein statistics, and the structure is frozen at every temperature. Anharmonicity, the long free paths of sound waves, any electrons' heat and a film's interfaces are left out.", "known_error": "It usually reads low, and it failed its check on films. For about 55 bulk oxide glasses at room temperature, it gave a median 0.8 of the measured value, and 0.65 to 1.1 for eight in ten. About a quarter of those were measured as diffusivities, which we multiplied by our own heat capacities. For 19 oxide and nitride films the median was 0.8 too, but that range was 0.5 to 1.6, and it predicted the changes between one laboratory's films no better than assuming none. In–Zn and In–Ga–Zn oxides read 0.45 to 0.75, and no oxide of Hf or Zr could be checked. Other temperatures are nearly unchecked, and the cold values can be much lower still, as Si₃N₄'s was at 100 K.", "at_300_k_w_per_m_k": 0.968, "along_x_y_and_z_at_300_k_w_per_m_k": [0.962, 0.882, 1.06], "by_temperature_w_per_m_k": {"100 K": 0.424, "150 K": 0.624, "200 K": 0.772, "250 K": 0.883, "300 K": 0.968, "400 K": 1.09, "500 K": 1.16, "600 K": 1.21}}, "dielectric_response": {"method": "Perturbation theory in r²SCAN+rVV10 by our DFT code, on a shifted 2×2×2 mesh, with the ions' part from the harmonic modes at Γ. One soft mode can dominate that part in a cell.", "known_error": "These weren't themselves checked against measurements. In 356 oxide cells both constants were a median 2% above those of a method in VASP, whose static constant erred by about 25% against measured oxides. That one was 1.6 to 1.8 times too high for five of nine films with much La or Zr, and only 0.4 to 0.6 of the four highest measured constants, those of Nb₂O₅, SrTa₂O₆, LaLuO₃ and a bismuth borate.", "electronic_dielectric_constant": 2.79, "static_dielectric_constant": 5.07, "mean_born_charges_e": {"B": 2.07, "N": -1.99, "O": -1.77, "Si": 3.17}}, "notes_on_the_results": {"caution": ["In this cell, as last relaxed in r²SCAN+rVV10 by our DFT code, boron has only two neighbours within 2 Å at 1 of 8 sites. The learned potential's fast quench often leaves such atoms, which a real glass needn't have. In r²SCAN+rVV10, cells with them typically have a harmonic mode at 1,800 to 2,100 cm⁻¹, which cells without them lack."]}, "run_times": ["r²SCAN+rVV10 relaxation, perturbation theory with a field and Allen–Feldman sums in our DFT code (98 atoms): 313 s on 16 vCPUs (AMD EPYC)."]}